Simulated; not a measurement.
{"material": "amorphous Ti₆₂Ta₂₆Al₆Zr₆ oxide", "family": "amorphous high-κ oxides", "design": {"base": "Ti", "second": "Ta", "second_percent": 26, "third": "Al", "third_percent": 6, "fourth": "Zr", "fourth_percent": 6, "nitrogen": 0}, "nominal_atomic_percent": {"Al": 1.94, "O": 67.74, "Ta": 8.39, "Ti": 20.0, "Zr": 1.94}, "method": "One cell of this glass, which learned potentials quenched from the melt and DFT then relaxed. One cell's values scatter about the glass's. Springs kept the hot anions from pairing. So fast a quench leaves more disorder than a real glass has, and the composition may really crystallise or unmix. VASP then calculated the cells in r²SCAN+rVV10 at one k-point, without spin. A cell counts as relaxed if no force is over 0.15 eV/Å. A learned potential proposes how the ions follow a strain or a field, and directions in which it slides are pinned. That can leave one cell's modulus a fifth too high. The moduli are Voigt's averages, an upper bound. Neighbours are counted within 1.32 times the cation's usual distance to its three nearest anions, and their means are over the cations. The mean bond length averages each kind of bond's median. The formation energy is from the elements' crystals and molecules, whose runs had their own cutoff and k-meshes, with no correction. The electrons' responses are plain r²SCAN's. The spectrum is of independent electrons on a finer mesh, with the empty bands raised by HSE06's shift. Tauc's line is fitted where α is 30,000 to 200,000 per cm, and no gap is given where it ends well below the cells' lowest transitions. The index is at 633 nm, from ε∞ in a finite field, with that spectrum's dispersion.", "check_against_measurements": {"summary": "Against measurements on dense films and bulk glasses of oxides and oxynitrides, this method's mean error, and its root-mean-square error in a change, were: density 1% low and 5% (45 cases); Young's modulus 18% low and 21% (29 cases); index 1% high and 3% (34 cases); dielectric constant κ 3% low and 37% (76 cases); Tauc gap 13% low and 23% (31 cases, and 1 with no value). Over amorphous materials of all sorts, they were 1% high and 2% for 50 bond lengths, and 1% high and 13% for 53 coordination numbers. No formation energy or thermal conductivity was compared.", "properties": {"density": {"bar": "met", "least_change_taken_as_resolved": "12%"}, "Young's modulus": {"bar": "missed, with an error in a change of 21% (23% among films), against a bar of 11% and 64% for predicting no change", "least_change_taken_as_resolved": "26%"}, "refractive index": {"bar": "missed, with an error in a change of 4.1% among films, against a bar of 3.5% and 19% for predicting no change", "least_change_taken_as_resolved": "7%"}, "dielectric constant κ": {"bar": "missed, with an error in a change of 37% (45% among films), against a bar of 15% and 90% for predicting no change", "least_change_taken_as_resolved": "57%"}, "Tauc gap": {"bar": "missed, with an error in a change of 23%, against a bar of 9% and 39% for predicting no change", "least_change_taken_as_resolved": "26%"}, "mean bond length": {"bar": "missed, with an error in a change of 2.7% among films, against a bar of 2% and 22% for predicting no change", "least_change_taken_as_resolved": "4%"}, "mean coordination number": {"bar": "missed, with an error in a change of 13% (15% among films), against a bar of 10% and 69% for predicting no change", "least_change_taken_as_resolved": "17%"}}}, "atoms_in_the_cell": {"Al": 2, "O": 67, "Ta": 8, "Ti": 20, "Zr": 2}, "density_g_per_cm3": 5.0, "youngs_modulus_gpa": 101.683, "mean_coordination": 5.469, "mean_bond_length_angstrom": 1.939, "formation_energy_ev_per_atom": -3.215, "static_dielectric_constant": 21.633, "refractive_index": 2.232, "tauc_gap_ev": 4.286, "bulk_modulus_gpa": 77.727, "shear_modulus_gpa": 39.659, "electronic_dielectric_constant": 4.729, "hse06_gap_between_levels_at_gamma_ev": 4.419, "failures": [], "structure_from_the_learned_potential": {"cubic_cell_side_angstrom": 10.737, "positions_angstrom": {"Al": [[8.048, 4.84, 0.258], [1.083, 10.059, 5.973]], "O": [[8.794, 6.365, 6.09], [7.518, 9.07, 3.971], [10.472, 0.311, 5.588], [7.72, 0.534, 5.432], [6.617, 1.221, 3.335], [8.322, 10.026, 7.571], [6.966, 4.559, 7.228], [6.341, 7.866, 7.61], [5.0, 5.776, 8.95], [2.208, 4.862, 8.431], [2.462, 10.568, 4.937], [0.802, 5.894, 6.276], [8.026, 1.316, 9.295], [6.047, 10.43, 8.635], [0.787, 0.906, 0.274], [8.425, 2.208, 7.051], [1.282, 1.874, 3.984], [9.839, 4.441, 8.072], [8.659, 4.163, 1.775], [1.747, 4.643, 0.293], [3.623, 9.432, 1.083], [0.863, 7.438, 0.697], [3.703, 9.285, 7.916], [3.177, 1.387, 6.844], [1.39, 8.316, 5.977], [8.743, 1.46, 1.283], [1.795, 10.586, 2.347], [5.883, 6.318, 5.416], [7.446, 3.807, 9.667], [9.226, 1.879, 3.598], [1.798, 9.537, 10.129], [2.871, 7.278, 9.392], [2.086, 3.588, 5.551], [9.809, 9.366, 9.836], [8.979, 7.821, 1.292], [0.354, 3.25, 2.291], [3.013, 5.964, 4.86], [3.417, 6.949, 7.059], [2.5, 7.949, 3.399], [5.464, 8.217, 10.072], [9.657, 5.666, 0.004], [8.8, 7.143, 8.846], [1.164, 9.99, 7.742], [10.354, 7.788, 4.024], [5.513, 0.099, 6.185], [7.486, 3.991, 4.341], [4.801, 8.808, 4.495], [6.782, 5.957, 0.543], [10.108, 3.4, 5.409], [4.401, 4.17, 6.999], [5.962, 8.468, 1.899], [10.129, 3.17, 10.433], [5.708, 0.752, 0.807], [4.322, 3.687, 9.935], [6.154, 3.226, 1.883], [0.722, 5.441, 3.581], [9.887, 10.15, 2.612], [4.619, 0.026, 3.177], [3.336, 1.805, 1.379], [5.664, 2.056, 8.042], [5.158, 6.151, 2.946], [0.487, 7.344, 8.541], [4.146, 2.454, 4.057], [3.68, 6.456, 0.738], [3.501, 0.722, 9.653], [7.448, 9.787, 0.103], [10.629, 1.421, 8.515]], "Ta": [[9.083, 8.601, 2.987], [10.033, 6.165, 7.478], [4.308, 0.382, 8.016], [6.174, 10.374, 4.455], [9.322, 2.693, 8.777], [2.837, 5.046, 6.674], [5.72, 3.887, 8.56], [4.94, 1.906, 2.389]], "Ti": [[10.033, 7.497, 10.495], [2.799, 1.861, 5.097], [2.568, 0.35, 0.529], [4.802, 7.499, 8.347], [2.531, 7.974, 0.301], [7.32, 5.279, 5.667], [2.017, 8.212, 7.813], [0.084, 4.349, 0.855], [1.274, 6.897, 4.485], [4.545, 6.968, 4.417], [0.638, 3.694, 4.249], [9.305, 1.614, 5.415], [5.551, 9.551, 0.594], [7.509, 0.87, 0.233], [7.811, 2.987, 2.87], [5.45, 6.763, 1.289], [3.049, 9.692, 3.405], [3.202, 5.122, 9.991], [7.202, 0.683, 7.312], [0.364, 10.522, 9.39]], "Zr": [[7.574, 8.822, 8.905], [0.084, 1.184, 2.281]]}}, "structure_relaxed_by_dft": {"cubic_cell_side_angstrom": 10.724, "positions_angstrom": {"Al": [[8.056, 4.855, 0.225], [1.097, 10.033, 5.952]], "O": [[8.788, 6.365, 6.056], [7.486, 9.01, 4.015], [10.455, 0.279, 5.582], [7.685, 0.586, 5.381], [6.652, 1.206, 3.285], [8.306, 10.037, 7.531], [6.966, 4.528, 7.195], [6.358, 7.878, 7.613], [5.035, 5.757, 8.915], [2.21, 4.823, 8.417], [2.45, 10.528, 4.894], [0.819, 5.909, 6.332], [8.032, 1.311, 9.338], [6.036, 10.408, 8.648], [0.785, 0.9, 0.234], [8.348, 2.189, 7.061], [1.313, 1.84, 3.924], [9.779, 4.468, 8.098], [8.693, 4.21, 1.753], [1.767, 4.681, 0.281], [3.629, 9.417, 1.095], [0.881, 7.375, 0.712], [3.71, 9.24, 7.918], [3.136, 1.336, 6.819], [1.384, 8.286, 5.958], [8.707, 1.536, 1.377], [1.758, 10.532, 2.301], [5.846, 6.302, 5.448], [7.433, 3.804, 9.645], [9.425, 2.145, 3.662], [1.786, 9.49, 10.121], [2.877, 7.239, 9.376], [2.046, 3.568, 5.495], [9.781, 9.374, 9.792], [8.995, 7.879, 1.263], [0.436, 3.237, 2.198], [2.976, 5.941, 4.829], [3.421, 6.911, 7.04], [2.437, 7.93, 3.387], [5.466, 8.199, 10.07], [9.651, 5.685, 10.685], [8.774, 7.156, 8.815], [1.176, 9.946, 7.722], [10.339, 7.769, 3.971], [5.498, 0.057, 6.184], [7.542, 4.008, 4.337], [4.763, 8.784, 4.455], [6.811, 5.981, 0.535], [10.208, 3.276, 5.698], [4.377, 4.133, 6.98], [5.989, 8.482, 1.892], [10.114, 3.168, 10.402], [5.672, 0.764, 0.785], [4.33, 3.676, 9.924], [6.186, 3.229, 1.866], [0.591, 5.336, 3.737], [9.775, 10.233, 2.721], [4.624, 0.035, 3.172], [3.327, 1.781, 1.401], [5.635, 2.023, 8.018], [5.169, 6.171, 2.949], [0.479, 7.344, 8.575], [4.172, 2.468, 4.069], [3.71, 6.459, 0.728], [3.473, 0.708, 9.63], [7.45, 9.829, 0.134], [10.605, 1.408, 8.459]], "Ta": [[9.046, 8.612, 2.986], [9.983, 6.183, 7.489], [4.291, 0.376, 7.996], [6.165, 10.356, 4.434], [9.297, 2.692, 8.755], [2.794, 5.008, 6.638], [5.703, 3.879, 8.532], [4.946, 1.912, 2.394]], "Ti": [[10.056, 7.505, 10.464], [2.786, 1.883, 5.073], [2.568, 0.335, 0.528], [4.812, 7.488, 8.32], [2.529, 7.959, 0.304], [7.311, 5.284, 5.652], [2.024, 8.157, 7.814], [0.104, 4.358, 0.825], [1.234, 6.858, 4.514], [4.525, 6.947, 4.429], [0.457, 3.56, 4.237], [9.308, 1.612, 5.467], [5.559, 9.549, 0.575], [7.481, 0.926, 0.285], [7.85, 3.018, 2.828], [5.466, 6.776, 1.284], [3.036, 9.647, 3.377], [3.207, 5.119, 9.958], [7.154, 0.681, 7.279], [0.364, 10.52, 9.341]], "Zr": [[7.582, 8.864, 8.913], [0.106, 1.176, 2.24]]}}, "run_times": ["melt and quench on the learned potential PET-MAD-S 1.6 (with VASP's single points, to correct its pressure), 6 runs (96 to 100 atoms): 7,354 to 8,435 s each on 4 vCPUs (AMD EPYC).", "r²SCAN+rVV10 relaxation in VASP, 6 runs (96 to 100 atoms): 483 to 4,111 s each on 16 vCPUs (AMD EPYC, Intel Xeon).", "r²SCAN response to a field in VASP, 4 runs (99 to 100 atoms): 1,013 to 2,225 s each on 16 vCPUs (AMD EPYC, Intel Xeon).", "r²SCAN+rVV10 force constants in VASP, 4 runs (99 to 100 atoms): 497 to 1,545 s each on 16 vCPUs (AMD EPYC, Intel Xeon).", "r²SCAN+rVV10 elastic constants in VASP, 5 runs (99 to 100 atoms): 809 to 2,071 s each on 16 vCPUs (AMD EPYC, Intel Xeon).", "HSE06 levels in VASP, 4 runs (99 to 100 atoms): 225 to 465 s each on 16 vCPUs (AMD EPYC, Intel Xeon).", "r²SCAN optical spectrum in VASP, 4 runs (99 to 100 atoms): 757 to 1,057 s each on 16 vCPUs (AMD EPYC).", "r²SCAN+rVV10 elastic constants in VASP, with no result: 1,020 s on 16 vCPUs (Intel Xeon)."]}